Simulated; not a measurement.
{"formula": "AgTaO3", "space_group": "R-3c", "property": "point defect", "of": {"defect": "V on Ta's site"}, "method": {"name": "DD-RSH-CAM supercell at one k-point, with the atoms held where r²SCAN left them after a search in PBEsol, and corrected for its size", "program": "Our DFT code for the hybrid's energies, with VASP 6.6.1 for the search and the defect's orbitals, our DFT code for the band gap and the permittivities, and pydefect 0.10.1 for the correction", "known_error": "Only four levels of V to Ni in semiconductors were checked, which were 0.5 eV from measured ones on average and up to 1.2. Those checks against measurement, and any on this hybrid's levels in the notes, took its energies from VASP, and weren't repeated with our DFT code's, which are used here."}, "notes": ["An electron that might trap itself beside it wasn't sought. Only the nearest neighbours are listed, so longer bonds may be left out.", "The remaining notes are on the crystal's structure and ground state.", "r²SCAN puts Cu's and Ag's filled d levels too high, so such a compound's gap is typically 0.8 to 1.5 eV too narrow, and can close."], "caution": "Some of these results are doubtful; see the notes after them.", "values": {"host_band_gap_eV": 4.24, "stable_charges": null, "transition_levels": [{"charges": "+3/+2", "above_valence_band_eV": null, "below_conduction_band_eV": null}, {"charges": "+2/0", "above_valence_band_eV": null, "below_conduction_band_eV": null}, {"charges": "0/-1", "above_valence_band_eV": 1.36, "below_conduction_band_eV": 2.88}, {"charges": "-1/-2", "above_valence_band_eV": 2.06, "below_conduction_band_eV": 2.18}, {"charges": "-2/-3", "above_valence_band_eV": 4.15, "below_conduction_band_eV": 0.1}]}, "structure": {"cell": {"a": 5.522, "c": 13.763}, "sites": [["Ag", "6a", 0, 0, 0.25], ["Ta", "6b", 0, 0, 0], ["O", "18e", 0.442, 0, 0.25]], "relaxed_in": "r²SCAN", "starting_structure": "a calculated one from the Materials Project"}, "ground_state": {"method": "r²SCAN", "program": "our DFT code", "energy_above_hull_meV_per_atom": 0, "magnetic_order": "none"}, "notes_on_the_results": {"notes": ["Charges from +4 to −4 were calculated, in a supercell of 60 atoms whose images lie 9.6 Å apart. There, at one mean-value k-point, away from Γ, VASP relaxed 47 defect structures with PBEsol, and then, with r²SCAN, the best at each charge that the defect held. A relaxation stops, often at its first step in the second functional, once it is predicted to gain under 4 meV more in the first or 8 meV in the second, and that gain is counted. One that runs out of steps may have up to 50 meV left. The size correction (after Kumagai and Oba) uses a static permittivity taken as over 200. In our DFT code's perturbation theory with r²SCAN a polar vibration is too near zero in frequency to fix the permittivity, and that vibration is taken as real and very soft.", "VASP then ran DD-RSH-CAM on ten of the defect's structures and on the perfect cell, with the atoms held. Those are the states that were stable in r²SCAN or might become so, with any other spin that lay lowest in PBEsol but that neither of the two could hold, and the hybrid hasn't tested any other charge. The valence-band top is the perfect cell's highest level, moved by r²SCAN's step from its k-point to the true top, and the gap of 4.2 eV is DD-RSH-CAM's by our DFT code. These values leave out spin–orbit coupling, which narrows the ground state's gap by 0.06 eV. DD-RSH-CAM's share of exact exchange falls from 100% at short range to 17% at long range, which is the inverse of the crystal's electronic permittivity, and is half way between at 0.3 Å. Where a band edge is made of d levels whose shell isn't full, DD-RSH-CAM's gap can be far too wide: by 1 to 3 eV in the monoxides from MnO to NiO (Liu et al., 2020, J. Phys.: Condens. Matter 32, 015502). In our tests it is 0.7 eV too wide in TiO₂, whose shell is empty, and in LiCoO₂, whose cobalt has no moment, it is 6.5 eV where HSE06 gives 4.2. Our DFT code then ran each of VASP's DD-RSH-CAM supercells again, with its own PAW files, starting from VASP's spins, and sought no other spin. The hybrid's energies and forces, the potentials for its size corrections and the perfect cell's levels are all our DFT code's. VASP's runs give only the shapes and heights of the defect's orbitals, which decide whether a state counts, and the atoms' shares of the spin.", "A charge between +2 and 0 may be stable too. (0/−1) lies 1.36 eV above the valence-band top and 2.88 eV below the conduction-band bottom. (−1/−2) lies 2.06 eV above the valence-band top and 2.18 eV below the conduction-band bottom. (−2/−3) lies 4.15 eV above the valence-band top and 0.10 eV below the conduction-band bottom.", "At a charge of 0, it has 6 O at 1.77 to 2.08 Å, where Ta had 6 O at 1.99 Å. At a charge of −1, with one unpaired electron and 93% of the atoms' spin on one V, it has 6 O at 1.77 to 2.04 Å, where Ta had 6 O at 1.99 Å. At a charge of −2, with two unpaired electrons and 94% of the atoms' spin on one V, it has 6 O at 1.99 to 2.02 Å, where Ta had 6 O at 1.99 Å. At a charge of +2, with two unpaired electrons and 71% of the atoms' spin on three O and one Ag, it has 6 O at 1.74 to 2.16 Å, where Ta had 6 O at 1.99 Å, and lies 0.3 Å off the site. At a charge of −3, with three unpaired electrons and 82% of the atoms' spin on one V, it has 6 O at 2.03 Å, where Ta had 6 O at 1.99 Å.", "In DD-RSH-CAM some of the charge is in a band at a charge of −4, so that state is left out.", "At a charge of +3, DD-RSH-CAM leaves a force of 2.5 eV/Å, net of any in the perfect cell, on an atom, so that state might gain up to some tenths of an eV by relaxing.", "Where V has a partly filled d or f shell, its levels are less sure, since its structures and spins come from semilocal functionals, and a hybrid too can misplace such a shell. That near the conduction-band bottom, and at so high a charge, (−2/−3) may not lie in the gap at all, given the error of the correction for the cell's size.", "In the study in r²SCAN, but for the move of the valence-band top to HSE06's, the last hole at a charge of +3 and +2 is bound hardly more deeply, if at all, than one that traps itself in the perfect crystal, which gains 0.57 eV with its self-interaction avoided. So it may belong or pass to the host, and those charges may not be stable.", "With two or more holes, this defect may have a lower structure than the search found, since the atoms around it can then bond or move in more ways than were tried. So the values that this is likeliest to change aren't given, and the others are for the structures that were found."]}, "run_times": {"this_property": ["Our DFT code, r²SCAN DFPT permittivity and Born charges with their ground state (10 atoms, 5×5×5 k-mesh, further k-points of its own for the field's response): 16 s on 16 vCPUs (AMD EPYC).", "Our DFT code, RPA@r²SCAN dielectric matrix at one q-point with its ground state (10 atoms, 4 k-points, 1,087 empty bands, 150 eV screening cutoff): 7 s on 16 vCPUs (AMD EPYC).", "Our DFT code, DD-RSH-CAM single point (10 atoms, 4×4×4 k-mesh): 22 s on 16 vCPUs (AMD EPYC).", "Our DFT code, DD-RSH-CAM's screened stand-in single point with band energies (10 atoms, 4×4×4 k-mesh, bands at 2 k-points): 25 s on 16 vCPUs (AMD EPYC).", "Our DFT code, HSE06 single point with band energies (10 atoms, 4×4×4 k-mesh, bands at 2 k-points): 22 s on 16 vCPUs (AMD EPYC).", "Our DFT code, r²SCAN single point with band energies (10 atoms, 196 k-points, bands at 4 k-points): 9 s on 4 vCPUs (AMD EPYC).", "Our DFT code, r²SCAN DFPT Γ-point phonons, permittivity and Born charges with their ground state (10 atoms, 5×5×5 k-mesh, further k-points of its own for the field's response): 20 s on 16 vCPUs (AMD EPYC).", "Our DFT code, r²SCAN DFPT Γ-point phonons with their ground state (10 atoms, 8×8×8 k-mesh): 35 s on 16 vCPUs (AMD EPYC).", "pydefect, finite-size charge corrections, 79 runs: 2 to 4 s each on 4 vCPUs, summing to 3.0 min.", "Our DFT code, DD-RSH-CAM single point of a supercell, 11 runs (60 atoms, 1 k-point): from 2.8 min to 35 min (spin-polarised) on 4 vCPUs (Intel Xeon), summing to 3.2 h.", "Its runs, timed or not, include those on the perfect crystal, and the semilocal search for the defect's structures."]}}